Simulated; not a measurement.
{"formula": "YMnInS3", "space_group": "Pnma", "property": "band gap", "method": {"name": "HSE06, without phonons or spin–orbit coupling", "program": "dft", "known_error": "In our tests on eight chalcogenides of divalent manganese, HSE06 missed the measured gap by 0.3 eV on average, and was about 1 eV too narrow in the one oxide."}, "notes": ["Whether the gap is direct is judged in the zone of the magnetic cell, which is twice as large as the crystal's primitive cell and folds its bands.", "HSE06 with spin–orbit coupling isn't set up here for magnets.", "Spin–orbit coupling, which is left out, may change this gap.", "The remaining notes are on the crystal's structure and ground state.", "r²SCAN can choose the wrong magnetic order, or give one to a crystal that really has none."], "structure": {"cell": {"a": 11.853, "b": 3.945, "c": 11.638}, "sites": [["Y", "4c", 0.0144, 0.25, 0.1655], ["Mn", "4c", 0.2759, 0.25, 0.8377], ["In", "4c", 0.1676, 0.25, 0.5421], ["S", "4c", 0.1051, 0.25, 0.9459], ["S", "4c", 0.2528, 0.25, 0.212], ["S", "4c", 0.4765, 0.25, 0.8287]], "relaxed_in": "r²SCAN", "starting_structure": "a calculated one from the Open Quantum Materials Database"}, "values": {"band_gap_eV": 1.8, "gap_type": "direct", "least_direct_gap_eV": 1.8, "band_gap_with_spin_orbit_eV": null}, "ground_state": {"method": "r²SCAN", "program": "dft", "energy_above_hull_meV_per_atom": 84, "band_gap_eV": 1.33, "magnetic_order": "antiferromagnetic"}, "run_times": {"this_property": ["HSE06 single point with band energies (48 atoms, 6 k-points, bands at 8 k-points, spin-polarised): 2.0 min on 32 vCPUs (Intel Xeon).", "PBEsol+U single point (48 atoms, 2 k-points, spin-polarised): 43 s on 4 vCPUs (Intel Xeon).", "HSE06 single point (48 atoms, 6 k-points, spin-polarised): 2.4 min on 32 vCPUs (Intel Xeon).", "Together these used 2.4 vCPU-hours."]}}